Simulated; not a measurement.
{"formula": "PtSn", "space_group": "P6_3/mmc", "property": "lattice thermal conductivity", "of": {"temperature_K": 300}, "method": {"name": "the phonons' Boltzmann equation with three-phonon, four-phonon and isotope scattering but none by electrons, and wave-like tunnelling between branches, on forces from r²SCAN", "program": "The DFT code, phono3py 4.13 and FourPhonon 1.3, with our own scripts for the force constants", "known_error": "In our test on six metals, against the lattice's part in published calculations that have the electrons' scattering, three came within 15% and three were about 2 to 4 times too high, and four carbides and nitrides that we checked for their high values were 4 to 9 times too high."}, "notes": ["The conductivity is a mean over directions, for the perfect lattice as it is at 0 K, whether or not that survives to this temperature.", "The force constants were fitted to the forces in 84 randomly displaced supercells, without the long-range forces of Born charges, which need a gap.", "In r²SCAN the crystal has no gap, or one of under 0.1 eV. Heat that electrons carry, which is most of a good metal's, is left out, and so is their scattering of phonons. In our test, InAs, InSb and black phosphorus, whose calculated gaps are under 0.1 eV, came within 13% of their measured conductivities. Cu, TiC and θ-TaN came within 15% of the lattice's part in published calculations that have that scattering, but W was 4 times as high. Al was about 2 to 3.5 times as high as published even without it.", "The strongest bonds set the cubic forces' share, which says little of a loosely held atom.", "The carriers' medians are weighted by the heat that each mode carries, and that of the free path needn't be the product of the other two. These medians follow whichever modes still carry the heat, so more scattering can raise them.", "Branches are counted from the lowest at each wavevector.", "The phonons' mesh has 3,757 wavevectors, and a listed mode's share of the heat is that of all its equivalent wavevectors together. The modes nearest Γ also stand for the longer waves that the mesh misses, so their shares, and those of the lowest frequencies, depend on the mesh.", "Tunnelling between branches is in the conductivity, and is left out of the shares of the heat and of the medians. Tunnelling isn't calculated again for any figure in grains, with one isotope or without four-phonon scattering.", "The grains' walls are taken to scatter every phonon.", "The heat capacity and the diffusivity too are the vibrations' alone.", "The supercells' electrons are smeared by 0.2 eV, which weakens any anomaly that comes from the Fermi surface.", "Wavevectors q are in the reciprocal axes of the conventional cell.", "The values leave out spin–orbit coupling."], "caution": "Some of these results are doubtful; see the notes after them.", "structure": {"cell": {"a": 4.138, "c": 5.475}, "sites": [["Pt", "2a", 0, 0, 0], ["Sn", "2c", "1/3", "2/3", 0.25]], "relaxed_in": "r²SCAN", "starting_structure": "a measured one from the Crystallography Open Database"}, "values": {"conductivity_W_per_m_K": 4.2, "conductivity_by_axis_W_per_m_K": {"a": 4.0, "b": 4.0, "c": 4.5}, "isotopically_pure_conductivity_W_per_m_K": 4.2, "conductivity_in_100_nm_grains_W_per_m_K": 2.7, "lattice_thermal_diffusivity_mm2_per_s": 2.1, "isochoric_heat_capacity_MJ_per_m3_K": 1.98, "heat_carriers": {"median_free_path_nm": 36, "median_speed_km_per_s": 1.7, "median_lifetime_ps": 15, "percent_of_heat_capacity_that_carries_half_the_heat": 1.2}, "frequency_below_which_heat_is_carried_cm-1": {"50%": 41, "90%": 100}, "percent_of_heat_by_frequency_cm-1": {"0 to 20": 14, "20 to 40": 33, "40 to 60": 24, "60 to 80": 12, "80 to 100": 7, "100 to 120": 4, "120 to 140": 3, "over 140": 3}, "percent_of_heat_by_branch": {"1": 28, "2": 19, "3": 31, "4": 5, "5": 10, "6": 2, "7 to 12": 5}, "modes_that_carry_the_most_heat": [{"branch": 3, "at": "q = (1/17, 0, 0)", "equivalent_wavevectors": 6, "frequency_cm-1": 21, "speed_km_per_s": 3.8, "lifetime_ps": 120, "percent_of_heat": 6.2}, {"branch": 3, "at": "q = (0, 0, 1/13)", "equivalent_wavevectors": 2, "frequency_cm-1": 21, "speed_km_per_s": 4.5, "lifetime_ps": 170, "percent_of_heat": 4.0}, {"branch": 2, "at": "q = (1/17, 0, 1/13)", "equivalent_wavevectors": 12, "frequency_cm-1": 17, "speed_km_per_s": 2.2, "lifetime_ps": 100, "percent_of_heat": 3.2}, {"branch": 3, "at": "q = (1/17, 0, 1/13)", "equivalent_wavevectors": 12, "frequency_cm-1": 30, "speed_km_per_s": 4.1, "lifetime_ps": 30, "percent_of_heat": 3.2}, {"branch": 1, "at": "q = (1/17, 0, 0)", "equivalent_wavevectors": 6, "frequency_cm-1": 8, "speed_km_per_s": 1.4, "lifetime_ps": 400, "percent_of_heat": 3.1}, {"branch": 3, "at": "q = (1/17, 1/17, 0)", "equivalent_wavevectors": 6, "frequency_cm-1": 36, "speed_km_per_s": 3.6, "lifetime_ps": 71, "percent_of_heat": 2.5}, {"branch": 3, "at": "q = (2/17, 0, 0)", "equivalent_wavevectors": 6, "frequency_cm-1": 41, "speed_km_per_s": 3.5, "lifetime_ps": 53, "percent_of_heat": 1.6}, {"branch": 1, "at": "q = (1/17, 0, 1/13)", "equivalent_wavevectors": 12, "frequency_cm-1": 13, "speed_km_per_s": 1.9, "lifetime_ps": 69, "percent_of_heat": 1.6}], "heat_capacity_weighted_anharmonic_linewidth_percent_of_frequency": 2.4, "cubic_forces_at_classical_thermal_displacements_percent_of_harmonic": 21, "four_phonon_percent_of_heat_carrying_phonons_scattering": 9, "tunnelling_percent_of_conductivity": 2}, "ground_state": {"method": "r²SCAN", "program": "dft", "energy_above_hull_meV_per_atom": 0, "magnetic_order": "none"}, "notes_on_the_results": {"notes": ["Its phonons live so long that scattering by electrons, which is left out, may well dominate. So the conductivity may be several times too high, and fall too fast with temperature.", "The conductivity would be 11% higher without four-phonon scattering, and 1% lower in the relaxation-time approximation.", "Our own correction for the longest sound waves, which phono3py's mesh samples poorly, gives 10% of the conductivity.", "A separate calculation of its harmonic spectrum, by frozen waves, found no imaginary mode at its own wavevectors."]}, "run_times": {"this_property": ["Drawing of randomly displaced supercells: 1 s on 4 vCPUs (AMD EPYC).", "r²SCAN single point, 84 runs: from 8 s (16 atoms, 4×4×4 k-mesh) to 62 s (32 atoms, 80 k-points) on 16 vCPUs, summing to 30 min.", "r²SCAN single point, 4 runs (16 atoms, 48 k-points): 51 to 57 s each on 4 vCPUs, summing to 3.6 min.", "phono3py and FourPhonon, phonon Boltzmann transport with three-phonon scattering and randomly sampled four-phonon processes, after a fit of force constants to given forces (4 atoms, 3,757 three-phonon q-points): 6.0 min on 16 vCPUs (AMD EPYC).", "Together these used 9.7 vCPU-hours."]}}